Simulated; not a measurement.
{"material": "β-Al₀.₅Ga₁.₅O₃/β-AlIn₀.₂₅Ga₀.₇₅O₃ on β-Ga₂O₃(001)", "family": "junctions of β-Ga₂O₃'s alloys", "design": {"substrate": "beta-Ga2O3", "face": "001", "first": "beta-Al0.5Ga1.5O3", "second": "beta-AlIn0.25Ga0.75O3"}, "junction": "β-Al₀.₅Ga₁.₅O₃/β-AlIn₀.₂₅Ga₀.₇₅O₃ on β-Ga₂O₃(001)", "structure": "β-gallia", "substrate": "β-Ga₂O₃", "face": "(001)", "method": {"program": "dft", "version": "0.2.0 for most permittivities and relaxations of superlattices", "settings": "PAW at 520 eV. Each layer is relaxed in r²SCAN as a strained bulk crystal. Its band edges are those of a dielectric-dependent hybrid, which is PBE0 with its share of exact exchange set once to the inverse of the layer's electronic permittivity in r²SCAN. r²SCAN adds the shifts from a finer k-mesh and from spin–orbit coupling. The potentials at the atoms of an r²SCAN superlattice line up the two layers, whose middles are held while the interfaces relax, and the barriers are the mean of its two interfaces'."}, "check_against_measurements": {"summary": "The barrier for electrons was compared with 10 measured junctions of β-(Al,Ga)₂O₃ on β-Ga₂O₃ (Bhuiyan et al., 2020, 2021 and 2023; Wakabayashi et al., 2018), each a valence offset from photoemission plus measured gaps, with up to 52% Al, which was rounded to eighths. Its mean error was 0.07 eV in a value and 0.12 eV in a change between two junctions, but nine of the ten come from one laboratory and are uncertain by 0.15 to 0.2 eV, and four are on (100), which isn't offered here since its calculated value depends by up to 0.2 eV on where the alloy's cell is cut. The barrier for holes, on which the type of alignment rests, failed its check, and the face's effect, alloys with In or more Al, other substrates and the gaps are unchecked.", "properties": {"barrier for electrons": {"bar": "met", "least_change_taken_as_resolved": "0.2 eV"}}, "failed": {"barrier for holes": "an error in a change of 0.133 eV, against a bar of 0.06 and 0.125 for predicting no change"}}, "warnings": "An alloy is one small ordered cell, the interfaces are undoped, and the atoms don't vibrate. Whether a layer could be grown, or would relax its strain, separate or take another structure, is untested.", "definitions": "The barrier for electrons is the second layer's conduction edge less the first's, and that for holes is the first's valence edge less the second's. Of the four methods, the last is the result, and the only one that the check against measurements speaks of. The substrate only sets the lattice in the plane. Strain is positive under tension, against a lattice that in an alloy is interpolated linearly between calculated ones.", "barriers_from_the_first_layer_into_the_second_eV": {"r²SCAN": {"electrons": 0.16, "holes": 0.037}, "HSE06": {"electrons": 0.117, "holes": 0.054}, "dielectric-dependent hybrid": {"electrons": 0.165, "holes": 0.15}, "that hybrid with spin–orbit coupling": {"electrons": 0.166, "holes": 0.15}}, "calculated_alignment": "straddling (type I)", "layers": [{"material": "β-Al₀.₅Ga₁.₅O₃", "is_an_ordered_model_of_an_alloy": true, "strains_along_the_cell_vectors_in_the_plane_percent": [0.92, 1.06], "principal_strains_in_the_plane_percent": [0.92, 1.06], "strain_along_the_growth_percent": -0.59, "mean_bonds_A": {"Al–O": 1.951, "Ga–O": 1.999, "Ga–O in tetrahedra": 1.849}, "electronic_permittivity_r2scan": 3.57, "share_of_exact_exchange": 0.28, "orbitals_of_the_edges_r2scan": {"valence": {"O 2p": 0.985, "Ga 3d": 0.01}, "conduction": {"O 2s": 0.305, "O 2p": 0.045, "Al 3s": 0.077, "Ga 4s": 0.563, "Ga 4p": 0.009}}, "gap_eV": {"r²SCAN": 3.231, "HSE06": 4.358, "dielectric-dependent hybrid": 5.39, "that hybrid with spin–orbit coupling": 5.391}, "structure_before_relaxing_A": {"symbols": ["O", "O", "O", "O", "O", "O", "O", "O", "O", "O", "O", "O", "Al", "Ga", "Al", "Ga", "Ga", "Ga", "Ga", "Ga"], "cell": [[12.254, 0.0, 0.0], [0.0, 3.039, 0.0], [-1.37286, 0.0, 5.559952]], "positions": [[1.870895, 0.0, 0.611595], [7.997895, 1.5195, 0.611595], [5.725159, 0.0, 1.428908], [11.852159, 1.5195, 1.428908], [9.534118, 0.0, 2.429699], [3.407118, 1.5195, 2.429699], [1.347022, 0.0, 3.130253], [7.474022, 1.5195, 3.130253], [5.155981, 0.0, 4.131044], [-0.971019, 1.5195, 4.131044], [9.010245, 0.0, 4.948357], [2.883245, 1.5195, 4.948357], [7.656562, 0.0, 1.745825], [1.529562, 1.5195, 1.745825], [3.224578, 0.0, 3.814127], [9.351578, 1.5195, 3.814127], [10.869704, 0.0, 1.13979], [4.742704, 1.5195, 1.13979], [0.011436, 0.0, 4.420162], [6.138436, 1.5195, 4.420162]]}, "structure_after_relaxing_A": {"symbols": ["O", "O", "O", "O", "O", "O", "O", "O", "O", "O", "O", "O", "Al", "Ga", "Al", "Ga", "Ga", "Ga", "Ga", "Ga"], "cell": [[12.254, 0.0, 0.0], [0.0, 3.039, 0.0], [-1.407166, 0.0, 5.559768]], "positions": [[1.867598, 0.0, 0.611513], [7.915842, 1.5195, 0.636175], [5.770689, 0.0, 1.440242], [11.859585, 1.5195, 1.445513], [9.446113, -0.0, 2.381361], [3.41795, 1.5195, 2.460715], [1.400721, 0.0, 3.178407], [7.428883, 1.5195, 3.099052], [5.076145, -0.0, 4.119525], [-1.012752, 1.5195, 4.114254], [8.979236, -0.0, 4.948254], [2.930992, 1.5195, 4.923593], [7.609918, -0.0, 1.73803], [1.535847, 1.5195, 1.765128], [3.236915, 0.0, 3.821738], [9.310986, 1.5195, 3.79464], [10.857076, 0.0, 1.156322], [4.765318, 1.5195, 1.150138], [-0.010243, 0.0, 4.403445], [6.081516, 1.5195, 4.40963]]}}, {"material": "β-AlIn₀.₂₅Ga₀.₇₅O₃", "is_an_ordered_model_of_an_alloy": true, "strains_along_the_cell_vectors_in_the_plane_percent": [0.34, 0.6], "principal_strains_in_the_plane_percent": [0.34, 0.6], "strain_along_the_growth_percent": 0.02, "mean_bonds_A": {"In–O": 2.133, "Al–O": 1.958, "Ga–O in tetrahedra": 1.843, "Al–O in tetrahedra": 1.798}, "electronic_permittivity_r2scan": 3.4, "share_of_exact_exchange": 0.294, "orbitals_of_the_edges_r2scan": {"valence": {"O 2p": 0.98, "Al 3p": 0.007}, "conduction": {"O 2s": 0.285, "O 2p": 0.09, "In 5s": 0.163, "Al 3s": 0.141, "Al 3p": 0.008, "Ga 4s": 0.298, "Ga 4p": 0.011}}, "gap_eV": {"r²SCAN": 3.428, "HSE06": 4.528, "dielectric-dependent hybrid": 5.705, "that hybrid with spin–orbit coupling": 5.706}, "structure_before_relaxing_A": {"symbols": ["O", "O", "O", "O", "O", "O", "O", "O", "O", "O", "O", "O", "In", "Al", "Al", "Al", "Ga", "Ga", "Al", "Ga"], "cell": [[12.254, 0.0, 0.0], [0.0, 3.039, 0.0], [-1.336968, 0.0, 5.59338]], "positions": [[1.874844, 0.0, 0.615272], [8.001844, 1.5195, 0.615272], [5.734383, 0.0, 1.437499], [11.861383, 1.5195, 1.437499], [9.549803, 0.0, 2.444307], [3.422803, 1.5195, 2.444307], [1.367229, 0.0, 3.149073], [7.494229, 1.5195, 3.149073], [5.182649, 0.0, 4.155881], [-0.944351, 1.5195, 4.155881], [9.042189, 0.0, 4.978108], [2.915189, 1.5195, 4.978108], [7.667832, 0.0, 1.756321], [1.540832, 1.5195, 1.756321], [3.2492, 0.0, 3.837059], [9.3762, 1.5195, 3.837059], [10.877062, 0.0, 1.146643], [4.750062, 1.5195, 1.146643], [0.039971, 0.0, 4.446737], [6.166971, 1.5195, 4.446737]]}, "structure_after_relaxing_A": {"symbols": ["O", "O", "O", "O", "O", "O", "O", "O", "O", "O", "O", "O", "In", "Al", "Al", "Al", "Ga", "Ga", "Al", "Ga"], "cell": [[12.254, 0.0, 0.0], [0.0, 3.039, 0.0], [-1.364949, 0.0, 5.610081]], "positions": [[1.808498, -0.0, 0.628786], [8.062343, 1.5195, 0.449334], [5.549561, -0.0, 1.362274], [11.947507, 1.5195, 1.499186], [9.696151, 0.0, 2.585628], [3.280902, 1.5195, 2.424053], [1.323047, 0.0, 3.18944], [7.573299, 1.5195, 3.324732], [5.024516, -0.0, 4.069079], [-0.863405, 1.5195, 4.240755], [9.226523, 0.0, 5.025425], [2.862748, 1.5195, 4.87673], [7.638249, 0.0, 1.789975], [1.497318, 1.5195, 1.775201], [3.146693, -0.0, 3.775803], [9.518249, 1.5195, 3.940424], [10.962778, 0.0, 1.209704], [4.560735, 1.5195, 1.061605], [0.041954, 0.0, 4.493204], [6.032838, 1.5195, 4.379474]]}}], "superlattice": {"thicknesses_A": {"β-Al₀.₅Ga₁.₅O₃": 13.9, "β-AlIn₀.₂₅Ga₀.₇₅O₃": 14.0}, "atoms_held": [1, 4, 7, 10, 13, 16, 19, 21, 23, 25, 26, 28, 31, 34, 37, 39, 41, 44, 46, 48, 51, 53, 54, 56, 58, 60, 63, 66, 69, 72, 75, 78, 80, 82, 85, 88, 91, 93, 95, 98], "structure_before_relaxing_A": {"symbols": ["O", "O", "O", "O", "O", "O", "O", "O", "O", "O", "O", "O", "O", "O", "O", "O", "O", "O", "O", "O", "O", "O", "O", "O", "O", "O", "O", "O", "O", "O", "Al", "Al", "Al", "Ga", "Ga", "Ga", "Al", "Al", "Ga", "Ga", "Ga", "Ga", "Ga", "Ga", "Ga", "Ga", "Ga", "Ga", "Ga", "Ga", "O", "O", "O", "O", "O", "O", "O", "O", "O", "O", "O", "O", "O", "O", "O", "O", "O", "O", "O", "O", "O", "O", "O", "O", "O", "O", "O", "O", "O", "O", "In", "In", "Al", "Al", "Al", "Al", "Al", "Al", "Al", "Al", "Ga", "Ga", "Ga", "Ga", "Al", "Al", "Al", "Ga", "Ga", "Ga"], "cell": [[12.254, 0.0, 0.0], [0.0, 3.039, 0.0], [5.323712, 0.0, 27.924622]], "positions": [[1.867598, 0.0, 0.611513], [12.714432, 0.0, 6.171281], [11.307266, 0.0, 11.731049], [7.915842, 1.5195, 0.636175], [6.508676, 1.5195, 6.195943], [5.10151, 1.5195, 11.755711], [5.770689, 0.0, 1.440242], [4.363523, 0.0, 7.00001], [2.956357, 0.0, 12.559778], [11.859585, 1.5195, 1.445513], [10.452419, 1.5195, 7.005281], [9.045253, 1.5195, 12.565049], [9.446113, 0.0, 2.381361], [8.038947, 0.0, 7.941129], [6.631781, 0.0, 13.500897], [3.41795, 1.5195, 2.460715], [2.010784, 1.5195, 8.020483], [12.857618, 1.5195, 13.580251], [1.400721, 0.0, 3.178407], [12.247555, 0.0, 8.738175], [7.428883, 1.5195, 3.099052], [6.021717, 1.5195, 8.65882], [5.076145, 0.0, 4.119525], [3.668979, 0.0, 9.679293], [11.241248, 1.5195, 4.114254], [9.834082, 1.5195, 9.674022], [8.979236, 0.0, 4.948254], [7.57207, 0.0, 10.508022], [2.930992, 1.5195, 4.923593], [13.777826, 1.5195, 10.483361], [7.609918, 0.0, 1.73803], [6.202752, 0.0, 7.297798], [4.795586, 0.0, 12.857566], [1.535847, 1.5195, 1.765128], [12.382681, 1.5195, 7.324896], [10.975515, 1.5195, 12.884664], [3.236915, 0.0, 3.821738], [1.829749, 0.0, 9.381506], [9.310986, 1.5195, 3.79464], [7.90382, 1.5195, 9.354408], [10.857076, 0.0, 1.156322], [9.44991, 0.0, 6.71609], [8.042744, 0.0, 12.275858], [4.765318, 1.5195, 1.150138], [3.358152, 1.5195, 6.709906], [14.204986, 1.5195, 12.269674], [12.243757, 0.0, 4.403445], [10.836591, 0.0, 9.963213], [6.081516, 1.5195, 4.40963], [4.67435, 1.5195, 9.969398], [9.862109, 0.0, 17.333246], [8.49716, 0.0, 22.943327], [3.861954, 1.5195, 17.153794], [14.751005, 1.5195, 22.763875], [13.603172, 0.0, 18.066734], [12.238223, 0.0, 23.676815], [7.747118, 1.5195, 18.203646], [6.382169, 1.5195, 23.813727], [5.495762, 0.0, 19.290088], [16.384813, 0.0, 24.900169], [11.334513, 1.5195, 19.128513], [9.969564, 1.5195, 24.738594], [10.741607, 0.0, 14.283819], [9.376658, 0.0, 19.8939], [8.011709, 0.0, 25.503981], [4.737859, 1.5195, 14.419111], [15.62691, 1.5195, 20.029192], [14.261961, 1.5195, 25.639273], [14.443076, 0.0, 15.163458], [13.078127, 0.0, 20.773539], [11.713178, 0.0, 26.38362], [8.555155, 1.5195, 15.335134], [7.190206, 1.5195, 20.945215], [5.825257, 1.5195, 26.555296], [6.391083, 0.0, 16.119804], [5.026134, 0.0, 21.729885], [15.915185, 0.0, 27.339966], [12.281308, 1.5195, 15.971109], [10.916359, 1.5195, 21.58119], [9.55141, 1.5195, 27.191271], [15.69186, 0.0, 18.494435], [14.326911, 0.0, 24.104516], [9.550929, 1.5195, 18.479661], [8.18598, 1.5195, 24.089742], [12.565253, 0.0, 14.870182], [11.200304, 0.0, 20.480263], [9.835355, 0.0, 26.090344], [6.682809, 1.5195, 15.034803], [5.31786, 1.5195, 20.644884], [16.206911, 1.5195, 26.254965], [6.762389, 0.0, 17.914164], [5.39744, 0.0, 23.524245], [12.614346, 1.5195, 17.766065], [11.249397, 1.5195, 23.376146], [9.460514, 0.0, 15.587583], [8.095565, 0.0, 21.197664], [6.730616, 0.0, 26.807745], [3.197398, 1.5195, 15.473853], [14.086449, 1.5195, 21.083934], [12.7215, 1.5195, 26.694015]]}, "structure_after_relaxing_A": {"symbols": ["O", "O", "O", "O", "O", "O", "O", "O", "O", "O", "O", "O", "O", "O", "O", "O", "O", "O", "O", "O", "O", "O", "O", "O", "O", "O", "O", "O", "O", "O", "Al", "Al", "Al", "Ga", "Ga", "Ga", "Al", "Al", "Ga", "Ga", "Ga", "Ga", "Ga", "Ga", "Ga", "Ga", "Ga", "Ga", "Ga", "Ga", "O", "O", "O", "O", "O", "O", "O", "O", "O", "O", "O", "O", "O", "O", "O", "O", "O", "O", "O", "O", "O", "O", "O", "O", "O", "O", "O", "O", "O", "O", "In", "In", "Al", "Al", "Al", "Al", "Al", "Al", "Al", "Al", "Ga", "Ga", "Ga", "Ga", "Al", "Al", "Al", "Ga", "Ga", "Ga"], "cell": [[12.254, 0.0, 0.0], [0.0, 3.039, 0.0], [5.323712, 0.0, 27.924622]], "positions": [[1.833913, 0.0, 0.540547], [12.714432, 0.0, 6.171281], [11.276871, -0.0, 11.754141], [7.890724, 1.5195, 0.642983], [6.508676, 1.5195, 6.195943], [5.145953, 1.5195, 11.775001], [5.76009, 0.0, 1.408629], [4.363523, 0.0, 7.00001], [2.99511, -0.0, 12.594276], [11.86363, 1.5195, 1.493612], [10.452419, 1.5195, 7.005281], [9.022881, 1.5195, 12.55905], [9.44147, 0.0, 2.374833], [8.038947, 0.0, 7.941129], [6.691394, -0.0, 13.592651], [3.408904, 1.5195, 2.434566], [2.010784, 1.5195, 8.020483], [12.83965, 1.5195, 13.56381], [1.40163, 0.0, 3.168044], [12.247555, 0.0, 8.738175], [7.424366, 1.5195, 3.098277], [6.021717, 1.5195, 8.65882], [5.073919, 0.0, 4.106104], [3.668979, 0.0, 9.679293], [11.235033, 1.5195, 4.131626], [9.834082, 1.5195, 9.674022], [8.979236, 0.0, 4.948254], [7.56299, -0.0, 10.511708], [2.930992, 1.5195, 4.923593], [13.789677, 1.5195, 10.495336], [7.598895, -0.0, 1.750559], [6.202752, 0.0, 7.297798], [4.863693, -0.0, 12.899575], [1.539047, 1.5195, 1.720687], [12.382681, 1.5195, 7.324896], [10.928641, 1.5195, 12.912235], [3.224114, 0.0, 3.813732], [1.829749, 0.0, 9.381506], [9.315749, 1.5195, 3.795442], [7.90382, 1.5195, 9.354408], [10.877288, -0.0, 1.17084], [9.44991, 0.0, 6.71609], [8.030181, -0.0, 12.283547], [4.749784, 1.5195, 1.121608], [3.358152, 1.5195, 6.709906], [14.224833, 1.5195, 12.279384], [12.243757, 0.0, 4.403445], [10.835704, -0.0, 9.976767], [6.081516, 1.5195, 4.40963], [4.682474, 1.5195, 9.984822], [9.836165, -0.0, 17.321117], [8.49716, 0.0, 22.943327], [3.908439, 1.5195, 17.148574], [14.751005, 1.5195, 22.763875], [13.603172, 0.0, 18.066734], [12.234402, 0.0, 23.665738], [7.747118, 1.5195, 18.203646], [6.39062, 1.5195, 23.823794], [5.495762, 0.0, 19.290088], [16.369059, 0.0, 24.880161], [11.334513, 1.5195, 19.128513], [9.985937, 1.5195, 24.758684], [10.766335, -0.0, 14.34374], [9.376658, 0.0, 19.8939], [8.039017, 0.0, 25.516908], [4.726669, 1.5195, 14.258162], [15.62691, 1.5195, 20.029192], [14.253045, 1.5195, 25.67128], [14.495878, -0.0, 15.222778], [13.078127, 0.0, 20.773539], [11.767541, 0.0, 26.405463], [8.502283, 1.5195, 15.279767], [7.190206, 1.5195, 20.945215], [5.798139, 1.5195, 26.523481], [6.353234, 0.0, 16.083205], [5.026134, 0.0, 21.729885], [15.87469, 0.0, 27.303295], [12.307751, 1.5195, 15.98531], [10.916359, 1.5195, 21.58119], [9.644746, 1.5195, 27.252248], [15.69186, 0.0, 18.494435], [14.30267, -0.0, 24.114912], [9.550929, 1.5195, 18.479661], [8.205703, 1.5195, 24.096191], [12.636927, -0.0, 14.907667], [11.200304, 0.0, 20.480263], [9.880516, -0.0, 26.133757], [6.593246, 1.5195, 14.972805], [5.31786, 1.5195, 20.644884], [16.180488, 1.5195, 26.225401], [6.750416, 0.0, 17.891005], [5.39744, 0.0, 23.524245], [12.623127, 1.5195, 17.774288], [11.249397, 1.5195, 23.376146], [9.415995, -0.0, 15.582598], [8.095565, 0.0, 21.197664], [6.710095, 0.0, 26.748213], [3.27464, 1.5195, 15.443285], [14.086449, 1.5195, 21.083934], [12.750264, 1.5195, 26.802161]]}}, "run_times": ["r²SCAN relaxation of a strained layer in the DFT code, 2 runs (20 atoms): 18 to 57 s each on 16 vCPUs (AMD EPYC, Intel Xeon).", "r²SCAN bands and permittivity of a strained layer in the DFT code, 2 runs (20 atoms): 69 to 188 s each on 16 vCPUs (AMD EPYC).", "r²SCAN, HSE06, dielectric-dependent hybrid and spin–orbit levels of a strained layer in the DFT code, 2 runs (20 atoms): 55 to 96 s each on 16 vCPUs (AMD EPYC).", "r²SCAN relaxation of the superlattice (100 atoms): 52 s on 16 vCPUs (AMD EPYC)."]}